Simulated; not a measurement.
{"material": "amorphous In₃₂Zn₃₀Zr₂₃Hf₁₅ oxide", "nominal_atomic_percent": {"Hf": 5.91, "In": 12.6, "O": 60.63, "Zn": 11.81, "Zr": 9.06}, "how_its_cells_were_made": "The learned potential PET-MAD-S 1.6 cooled 6 melts of about 100 atoms (starting temperature 3700 to 4100 K) at 81 to 250 K/ps, with its pressure corrected to DFT's, to 45% of their starting temperature, and then to 300 K in a few ps. VASP, in r²SCAN+rVV10 without spin, then relaxed each glass's atoms and volume at 0 K. Springs kept the hot anions from pairing. So fast a quench leaves more disorder than a real glass has, and the composition may really crystallise or unmix.", "cell": "Number 1 of 6. One cell's values scatter about the glass's.", "atoms_in_the_cell": {"Hf": 6, "In": 12, "O": 60, "Zn": 12, "Zr": 9}, "structure": {"method": "A learned potential's quench, last relaxed in r²SCAN+rVV10 by our DFT code.", "cubic_cell_side_angstrom": 10.756, "positions_angstrom": {"Hf": [[10.29, 6.8, 9.87], [8.5, 6.68, 7.45], [6.54, 1.05, 8.58], [0.33, 3.55, 4.31], [0.9, 9.58, 0.67], [4.85, 7.52, 3.52]], "In": [[3.9, 4.44, 9.32], [6.84, 8.15, 9.83], [5.32, 6.37, 6.62], [2.51, 2.38, 1.62], [1.64, 6.13, 6.86], [5.22, 2.89, 6.22], [3.11, 8.12, 9.31], [3.22, 0.8, 9.01], [2.41, 6.07, 1.46], [7.26, 1.5, 3.34], [8.2, 3.68, 9.68], [1.32, 0.19, 6.15]], "O": [[9.82, 9.65, 1.77], [4.88, 8.76, 10.22], [6.44, 3.37, 2.71], [10.31, 10.73, 10.28], [0.86, 5.17, 2.93], [8.36, 10.02, 3.82], [3.44, 7.1, 7.42], [4.15, 9.19, 2.65], [4.79, 1.46, 7.63], [5.16, 8.33, 5.6], [3.64, 4.29, 1.98], [7.28, 8.93, 0.95], [7.09, 2.92, 5.27], [0.55, 2.65, 2.33], [5.13, 6.74, 1.73], [8.76, 4.09, 0.92], [9.3, 4.38, 3.84], [1.53, 8.07, 1.99], [7.38, 0.25, 6.81], [8.93, 8.15, 9.06], [9.8, 7.19, 3.63], [5.05, 0.85, 10.1], [1.67, 1.54, 7.79], [5.35, 5.56, 4.53], [7.43, 10.17, 9.33], [10.25, 2.83, 9.72], [3.09, 6.52, 3.62], [1.78, 4.51, 5.42], [8.59, 5.6, 9.21], [1.02, 1.68, 4.65], [6.81, 8.06, 3.79], [2.71, 9.77, 7.9], [6.5, 0.47, 1.58], [3.32, 6.18, 10.32], [8.94, 1.31, 1.88], [9.16, 1.75, 4.4], [5.89, 0.37, 4.48], [1.06, 8.1, 9.96], [10.54, 6.46, 7.78], [2.97, 10.29, 4.98], [4.09, 1.2, 2.03], [7.59, 1.75, 10.29], [2.74, 10.24, 10.73], [8.56, 8.47, 6.33], [10.27, 3.34, 6.34], [9.37, 7.11, 0.91], [0.52, 5.38, 0.29], [0.24, 9.9, 4.63], [7.53, 5.85, 2.5], [2.69, 2.78, 10.28], [7.57, 2.71, 7.9], [7.58, 5.67, 6.05], [10.03, 0.45, 7.19], [3.89, 2.77, 4.69], [4.9, 4.51, 7.49], [1.38, 0.17, 2.16], [1.27, 7.69, 5.58], [2.01, 4.55, 8.26], [6.58, 7.16, 8.08], [5.73, 3.97, 10.54]], "Zn": [[1.05, 3.94, 9.83], [5.85, 2.13, 0.67], [10.0, 2.59, 0.9], [3.39, 8.86, 6.3], [0.01, 1.18, 8.86], [4.06, 0.93, 4.05], [8.89, 9.77, 7.89], [2.24, 9.52, 3.33], [3.49, 4.58, 4.11], [10.18, 8.31, 5.29], [1.12, 6.97, 3.78], [1.45, 3.23, 6.94]], "Zr": [[10.38, 0.49, 3.28], [9.72, 5.43, 2.02], [8.42, 8.22, 2.57], [4.77, 10.18, 0.99], [8.79, 2.02, 6.36], [7.36, 4.76, 4.27], [8.36, 10.69, 0.47], [6.92, 9.59, 5.23], [5.72, 4.88, 1.59]]}}, "density": {"method": "The volume that VASP's r²SCAN+rVV10 gave after the learned potential's quench.", "known_error": "It was 4% from the measured density (root mean square) in 45 oxide glasses and dense films.", "g_per_cm3": 6.69}, "thermal_conductivity": {"method": "Calculated by the harmonic theory of Allen and Feldman, in r²SCAN+rVV10 without spin, by our plane-wave PAW DFT code. That relaxed the cell's atoms again at its volume, to 0.003 eV/Å, and found its force constants by perturbation theory, at 500 eV and Γ. They were interpolated to 4×4×4 wavevectors, with the long-ranged forces of the Born charges. A mode's diffusivity sums its couplings to the others by the heat flux, and we gave that sum's delta function a Gaussian's standard deviation of 1 meV, which is four spacings of the lower half of the modes. The modes have Bose–Einstein statistics, and the structure is frozen at every temperature. Anharmonicity, the long free paths of sound waves, any electrons' heat and a film's interfaces are left out.", "known_error": "It usually reads low, and it failed its check on films. For about 55 bulk oxide glasses at room temperature, it gave a median 0.8 of the measured value, and 0.65 to 1.1 for eight in ten. About a quarter of those were measured as diffusivities, which we multiplied by our own heat capacities. For 19 oxide and nitride films the median was 0.8 too, but that range was 0.5 to 1.6, and it predicted the changes between one laboratory's films no better than assuming none. In–Zn and In–Ga–Zn oxides read 0.45 to 0.75, and no oxide of Hf or Zr could be checked. Other temperatures are nearly unchecked, and the cold values can be much lower still, as Si₃N₄'s was at 100 K.", "at_300_k_w_per_m_k": 0.862, "along_x_y_and_z_at_300_k_w_per_m_k": [0.799, 0.878, 0.909], "by_temperature_w_per_m_k": {"100 K": 0.458, "150 K": 0.619, "200 K": 0.731, "250 K": 0.809, "300 K": 0.862, "400 K": 0.926, "500 K": 0.961, "600 K": 0.982}}, "dielectric_response": {"method": "Perturbation theory in r²SCAN+rVV10 by our DFT code, on a shifted 2×2×2 mesh, with the ions' part from the harmonic modes at Γ. One soft mode can dominate that part in a cell.", "known_error": "These weren't themselves checked against measurements. In 356 oxide cells both constants were a median 2% above those of a method in VASP, whose static constant erred by about 25% against measured oxides. That one was 1.6 to 1.8 times too high for five of nine films with much La or Zr, and only 0.4 to 0.6 of the four highest measured constants, those of Nb₂O₅, SrTa₂O₆, LaLuO₃ and a bismuth borate.", "electronic_dielectric_constant": 4.44, "static_dielectric_constant": 21.4, "mean_born_charges_e": {"Hf": 4.96, "In": 3.4, "O": -2.36, "Zn": 2.17, "Zr": 4.99}}, "notes_on_the_results": {"remarks": ["1 of the 6 melts showed Bragg peaks at first, and ended amorphous only when cooled again, faster."]}, "run_times": ["r²SCAN+rVV10 relaxation, perturbation theory with a field and Allen–Feldman sums in our DFT code (99 atoms): 651 s on 16 vCPUs (AMD EPYC)."]}